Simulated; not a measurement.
{"step": "CH2CHC(O)CHCC* + O* → CHCHC(O)CHCC* + OH*", "face": "Rh(211)", "about": "Part of a network of reactions for the thermal atomic layer deposition of Rh on itself. The slab was cut from the crystal at rev-vdW-DF2's lattice (a = 3.811 Å), and is 8.4 Å thick, with its lowest 50% of atoms held. It has (111) terraces three atoms wide, between (100) steps. In rev-vdW-DF2's tests of this slab with Cl, CO and an adatom, a finer k-mesh than the energies' moved an energy of adsorption by up to 0.02 eV (1.3%), a wider cell (where the site was the same) by 0.006 eV (0.4%), and more held layers by 0.03 eV (1.7%), where the percentages are of those energies' mean size. The clean slab has no moment in rev-vdW-DF2, but r²SCAN+rVV10 has a magnetic state that is 2 meV an atom lower, which isn't used.", "method": "Plane-wave PAW DFT in our DFT code. rev-vdW-DF2 made the structures and vibrations, from starts that learned potentials proposed, and r²SCAN+rVV10, optB88-vdW and RPBE are single points on those structures. optB88-vdW is close kin to rev-vdW-DF2, so their agreement shows little, and RPBE has no dispersion, so it binds large fragments too weakly. A star marks what is adsorbed. Each fragment is alone in its cell on a clean face, where a film that grows is crowded and rough. Energies are electronic, with no zero-point energy unless they say so. The slab is Rh72, with its lowest 36 atoms held, in a cell of 1.07 nm² by 25 Å, with a dipole correction. Its k-mesh is 2×2 shifted for structures and 3×3 for energies, which are extrapolated from a Gaussian smearing of 0.2 eV. Each energy had a search for lower electronic states. rev-vdW-DF2's also tested for a magnet, and the other methods have spin only where it found one. Wavenumbers are with the slab held still, so by the reduced mass the stretch of a bond to one of its atoms is too low, by up to about half where that atom is much the lighter. Reactants and products are each at their lowest found, and apart, from runs that aren't among those timed here. Atoms count as bonded within 1.22 times the sum of their covalent radii plus 0.1 Å, and hollows of different stacking aren't told apart.", "search": "The learned potential PET-MAD began 18 scans and 40 guesses with the bonds half made, and refined the lowest, which it also tried at 24 other places. Another learned potential climbed from 32 copies of the lowest tops. DFT tried 2 of the lowest paths, and a lower one may exist. Moves between sites and conformers are taken to be faster than the step. One calculator jumped between all these structures, which is the likely cause of any warning on its trajectory's energy.", "known_errors": ["Against 15 barriers of small molecules on Ru, Rh, Ir and NiAl, derived from measurements (three are those of functionals that match molecular beams, one of them RPBE), the mean absolute error was 0.41 eV (46% of the mean size) in rev-vdW-DF2, 0.50 (55%) in r²SCAN+rVV10, 0.35 (39%) in optB88-vdW and 0.16 (18%) in RPBE. On average rev-vdW-DF2 put the 7 from the gas 0.56 eV (77%) too low, the 5 splittings on the surface 0.29 eV (31%) too low and the 3 recombinations 0.28 eV (22%) too high. In rev-vdW-DF2, 29 differences between them of over 0.2 eV (0.87 on average) were 58% off, and 86% had the right sign. So rev-vdW-DF2 missed our pass mark (0.2 eV and 25%, with differences under 50% off and 85% right in sign). RPBE met it. Trends between faces are barely tested. No measured case had a halogen, a precursor or a large ligand, or was on Mo or a silicide.", "A random 162 steps were searched again on PET-MAD alone, about three times as hard and from another seed. In rev-vdW-DF2 its top was over 0.1 eV lower (about 14% of a typical barrier) in 24, and that much higher in 11. Only 10 of the lower ones were converged saddles that lead to the products, and those were at most 0.5 eV lower.", "As a test of the program alone, VASP made r²SCAN+rVV10 single points on the same structures for 1099 steps of smaller fragments without spin. Its barriers differed from our DFT code's by a mean 0.004 eV (0.6% of their mean size), and by at most 0.03."], "outcome": "The top is a saddle that was converged on DFT's forces, with a negative curvature along its mode. DFT relaxations from its two sides gave the structures before and after it. Those could stop at 0.05 eV/Å, so either may be a shelf and no true minimum.", "top_above_the_reactants_eV": {"rev-vdW-DF2": 1.26, "r²SCAN+rVV10": 1.39, "optB88-vdW": 1.31, "RPBE": 1.53, "range": "0.27 eV, 20% of their mean size (0.13 eV without RPBE)"}, "reaction_energy_eV": {"rev-vdW-DF2": -0.01, "r²SCAN+rVV10": -0.07, "optB88-vdW": 0.0, "RPBE": -0.01, "range": "0.07 eV, of values near zero (0.07 eV without RPBE)", "signs": "too near zero to tell"}, "rates": {"about": "By transition-state theory, at kT/h over the highest in free energy of the top and the two sides, with no tunnelling, diffusion or count of equivalent paths. Where two fragments meet, a constant is per site, and is to be multiplied by both coverages. The adsorbate's atoms vibrate harmonically on a rigid slab, with imaginary modes and those under 50 cm⁻¹ raised to that, which understates the entropy of what is loosely bound.", "°C": [200, 300, 400], "forward": {"rev-vdW-DF2_zero_point_change_to_the_top_eV": -0.17, "rev-vdW-DF2_prefactor_over_the_top_at_300_°C_per_s": "3.1e+12", "log10_rate_constant_per_s": {"rev-vdW-DF2": [0.9, 2.9, 4.4], "r²SCAN+rVV10": [-0.5, 1.8, 3.5], "optB88-vdW": [0.4, 2.5, 4.1], "RPBE": [-2.0, 0.6, 2.4], "range": [2.9, 2.3, 2.0], "range_without_RPBE": [1.4, 1.1, 0.9]}}, "backward": {"rev-vdW-DF2_zero_point_change_to_the_top_eV": -0.17, "rev-vdW-DF2_prefactor_over_the_top_at_300_°C_per_s": "1.8e+12", "log10_rate_constant_per_s": {"rev-vdW-DF2": [0.6, 2.6, 4.1], "r²SCAN+rVV10": [-1.4, 1.0, 2.7], "optB88-vdW": [0.2, 2.3, 3.8], "RPBE": [-2.3, 0.3, 2.1], "range": [2.9, 2.3, 2.0], "range_without_RPBE": [2.0, 1.6, 1.4]}}}, "in_rev-vdW-DF2": {"apart": {"CH2CHC(O)CHCC*": "C to 4 Rh; C to 2 Rh (×2); C to 1 Rh (×2); O to 1 Rh", "O*": "O to 2 Rh", "CHCHC(O)CHCC*": "C to 4 Rh; C to 2 Rh (×2); C to 1 Rh (×2); O to 1 Rh", "OH*": "O to 2 Rh"}, "along_the_path": {"before": {"eV_against_the_top_on_the_structures_mesh": -1.26, "parting_C9–H11_Å": 1.1, "forming_H11–O12_Å": 3.0, "bonded": "C to 4 Rh; C to 2 Rh; C to 1 Rh (×4); O to 1 Rh; O to 2 Rh"}, "top": {"eV_against_the_top_on_the_structures_mesh": 0.0, "parting_C9–H11_Å": 1.49, "forming_H11–O12_Å": 1.2, "bonded": "C to 4 Rh; C to 2 Rh; C to 1 Rh (×4); O to 1 Rh; O to 2 Rh"}, "after": {"eV_against_the_top_on_the_structures_mesh": -1.23, "parting_C9–H11_Å": 3.71, "forming_H11–O12_Å": 0.98, "bonded": "C to 4 Rh; C to 2 Rh (×2); C to 1 Rh (×3); O to 1 Rh; O to 2 Rh"}}, "at_the_top": {"bonds_to_the_slab_Å": {"C1–Rh(s)": [2.0, 2.14, 2.15, 2.28], "C2–Rh(s)": [2.1, 2.15], "C3–Rh(s)": [2.19], "C5–Rh(s)": [2.18], "O6–Rh(s)": [2.14], "C7–Rh(s)": [2.19], "C9–Rh(s)": [2.0], "O12–Rh(s)": [2.0, 2.02]}, "own_bonds_Å": {"C1–C2": 1.38, "C2–C3": 1.42, "C3–C5": 1.5, "C5–O6": 1.34, "C5–C7": 1.45, "C7–C9": 1.46, "H11–O12": 1.2}, "bader_charge_e": -1.61, "bader_charges_e": {"C1": -0.33, "C2": -0.24, "C3": -0.03, "C5": 0.58, "O6": -1.0, "C7": -0.09, "C9": -0.26, "O12": -0.86}, "work_function_eV": {"clean": 5.15, "with_it": 5.1}, "d_band_centre_of_the_bonded_atoms_when_clean_eV": -1.73, "largest_move_of_a_slab_atom_Å": 0.2, "wavenumbers_cm-1": "1535i 134 183 220 250 277 299 318 332 352 369 384 401 474 505 518 553 562 620 694 777 805 855 964 1017 1066 1077 1125 1209 1252 1273 1348 1490 2909 2971 3020", "structure_Å": "C1 0.00 0.00 0.26; C2 0.25 1.33 0.53; C3 0.73 2.38 1.36; H4 1.37 2.14 2.22; C5 0.01 3.70 1.39; O6 0.72 4.79 1.71; C7 -1.42 3.68 1.19; H8 -1.82 2.65 1.17; C9 -2.42 4.74 1.22; H10 -2.46 5.42 2.09; H11 -3.67 3.93 1.17; O12 -4.51 3.07 1.21; Rh(s) 1.41 -0.24 -1.34; Rh(s) -0.70 1.47 -1.34; Rh(s) -2.12 -0.30 0.04; Rh(s) -0.05 -1.99 0.05; Rh(s) 1.80 2.35 -0.55; Rh(s) -0.41 4.02 -0.72; Rh(s) 2.07 4.90 0.04; Rh(s) -2.51 5.66 -0.55; Rh(s) -6.19 3.22 0.10; Rh(s) -4.14 1.46 0.08"}}, "run_times": ["a search for a fragment's poses with the learned potential PET-MAD (83 atoms): 1,510 s on 16 vCPUs (Intel Xeon).", "a search for a step's saddles with the learned potential PET-MAD (84 atoms): 1,919 s on 16 vCPUs (Intel Xeon).", "rev-vdW-DF2 search for a saddle and its ends in our DFT code, with the learned potential PET-MAD choosing the steps (84 atoms): 1,429 s on 16 vCPUs (Intel Xeon).", "rev-vdW-DF2 relaxation of a slab in our DFT code (72 atoms): 34 s on 16 vCPUs (AMD EPYC).", "rev-vdW-DF2 single point on a slab in our DFT code, with a search for lower electronic states, 3 runs (72 to 84 atoms): 25 to 483 s each on 16 vCPUs (AMD EPYC).", "r²SCAN+rVV10 single point on a slab in our DFT code, with a search for lower electronic states, 2 runs (72 to 84 atoms): 122 to 209 s each on 16 vCPUs (AMD EPYC).", "optB88-vdW single point on a slab in our DFT code, with a search for lower electronic states, 2 runs (72 to 84 atoms): 38 to 69 s each on 16 vCPUs (AMD EPYC).", "RPBE single point on a slab in our DFT code, with a search for lower electronic states, 2 runs (72 to 84 atoms): 29 to 45 s each on 16 vCPUs (AMD EPYC).", "searches for saddles and their ends with a learned potential, and not DFT (84 atoms): 28 s on one shared H100.", "rev-vdW-DF2 force constants of an adsorbate by finite differences in our DFT code, 2 runs (84 atoms): 678 to 1,568 s each on 16 vCPUs (AMD EPYC, Intel Xeon)."]}